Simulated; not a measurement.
{"formula": "Ba8PtAu3", "space_group": "C222", "property": "plasma frequency and Fermi velocity", "method": {"name": "r²SCAN", "program": "The DFT code and BoltzTraP2 26.3.1", "known_error": "In our tests on 28 metals, its plasma frequencies missed the measured ones by 13% in the median and were mostly too high, most of all in the magnets Fe and FeSn, at 1.7 and 2.6 times the measured."}, "notes": ["BoltzTraP2 interpolated the bands from 1136 irreducible k-points. The sums over the Fermi surface are at 300 K, without spin–orbit coupling. The plasma frequency is Drude's, unscreened. All electrons are taken to have one mean free path λ, which isn't calculated. Correlations that make electrons heavier are left out."], "values": {"plasma_frequency_eV": 2.02, "rms_fermi_velocity_1e5_m_per_s": 3.26, "resistivity_times_mean_free_path_1e-16_ohm_m2": 41.3, "lowest_plasma_frequency_eV": 1.97, "highest_plasma_frequency_eV": 2.1, "resistivity_times_mean_free_path_along_best_axis_1e-16_ohm_m2": 40.1, "resistivity_times_mean_free_path_along_worst_axis_1e-16_ohm_m2": 42.1}, "structure": {"cell": {"a": 9.238, "b": 13.596, "c": 9.347}, "sites": [["Ba", "4g", 0, 0.2303, 0], ["Ba", "4h", 0, 0.2405, 0.5], ["Ba", "8l", 0.2356, 0.0099, 0.2404], ["Pt", "2a", 0, 0, 0], ["Au", "2d", 0, 0, 0.5], ["Au", "4k", 0.25, 0.25, 0.2502]], "relaxed_in": "r²SCAN", "starting_structure": "a calculated one from the Alexandria database"}, "ground_state": {"method": "r²SCAN", "program": "dft", "energy_above_hull_meV_per_atom": 0, "magnetic_order": "none"}, "notes_on_the_results": {"notes": ["The plasma frequency is 2.10 eV along c, 1.98 along b and 1.97 along a, with a root mean square of 2.02. On their own k-mesh, these sums have 0.72 states per eV and atom at the Fermi level.", "The resistivity times λ is 40.1 × 10⁻¹⁶ Ω m² along a, 41.6 along c and 42.1 along b, with a harmonic mean of 41.3."]}, "run_times": {"this_property": ["r²SCAN single point with band energies, 9 runs (12 atoms, 72 k-points): from 17 s (bands at 32 k-points) to 2.7 min (bands at 1,136 k-points) on 16 vCPUs (AMD EPYC), summing to 10 min.", "BoltzTraP2, band interpolation and Boltzmann transport, 5 runs (12 atoms, 8 bands): from 2 s (32 irreducible k-points) to 7 s (1,136 irreducible k-points) on 4 vCPUs (AMD EPYC), summing to 16 s.", "Together these used 2.7 vCPU-hours."]}}